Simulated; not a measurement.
{"material": "amorphous SiO₂/largely crystalline HfO₂ with an oxide layer of 75% Mo and 25% La", "family": "dipole layers between amorphous silica and largely crystalline hafnia", "design": {"dopant": "Mo", "codopant": "La", "share": 25}, "added_cations_1e14_per_cm2": {"La": 1.81, "Mo": 5.44}, "method": "Learned potentials made this structure. NEP89 quenched the two films, and PET-MAD relaxed them, and then, with every mass set to 25 u, melted the middle of the stack at 5000 K, held it at 3200 K for 4.5 ps, cooled it to 1400 K in 9 ps and then to 100 K, and relaxed it. r²SCAN at 500 eV (PAW, Γ point, dipole correction) then relaxed it for up to 12 steps, towards 0.12 eV/Å. Atoms tagged 0 stayed where the potentials put them, and those tagged 2 moved as one body. The undoped stacks' and crystalline oxides' values were calculated beforehand in the DFT code, with the same PAW files. A threshold shift is the vacuum step of a blank, which is the same stack with a layer of HfO₂, less this stack's.", "check_against_measurements": "This method missed its check: for six elements, differences between mean shifts were 0.32 V off, where 0.25 was allowed and predicting no change gives 0.44. That supports a large change's direction, and not its size. The other quantities are unchecked. No measured shift was compared for Mo.", "limits": "There is no silicon channel, gate metal or fixed charge, and the layer was put at the interface by hand. The potentials have no explicit long-range electrostatics. PET-MAD's energies favour large dipoles more than r²SCAN's do, so it probably exaggerates differences between layers. The slab's free faces can set its gap. The melt's height is fixed by an assumed volume for each oxide, which the added thickness mostly repeats.", "note": "This is one small glass. Its step scatters from glass to glass by 0.6 to 1.2 V, depending on the layer, so only the mean of many is a prediction. A state's shares are as the DFT code divides it among the atoms, and another division would give other shares.", "zero_of_the_shifts": "The blank only adds HfO₂ to HfO₂, which should shift nothing, yet its vacuum step lies 0.26 ± 0.05 V from that of the stack with no layer, for an unknown cause. So the zero of these shifts is unsure by about that much, and those from the blank were mostly more negative than the measured ones.", "threshold_shift_of_all_cells_V": {"mean": -0.326, "standard_error": 0.084, "cells": 125, "mean_from_the_stack_with_no_layer": -0.053}, "r2SCAN": {"vacuum_step_hafnia_less_silica_eV": -0.228, "slab_gap_eV": 0.916, "highest_filled_state_shares": {"Si": 0.0, "O": 0.96, "Hf": 0.04, "La": 0.0, "Mo": 0.0}, "lowest_empty_state_shares": {"Si": 0.01, "O": 0.39, "Hf": 0.01, "La": 0.0, "Mo": 0.59}, "threshold_shift_V": -1.299, "largest_force_left_eV_per_angstrom": 0.067, "dopants": {"La": {"effective_coordination_number": 4.98, "oxygen_bond_angstrom": 2.391, "share_of_its_oxygens_on_Si": 0.3, "share_of_its_oxygens_on_Hf": 0.3}, "Mo": {"effective_coordination_number": 4.08, "oxygen_bond_angstrom": 1.789, "share_of_its_oxygens_on_Si": 0.22, "share_of_its_oxygens_on_Hf": 0.3}}, "Si_O_Si_bridges": 44, "oxygens_on_one_Si": 8, "O_O_bonds": 0}, "structure_from_the_learned_potentials": {"cell_angstrom": [10.5, 10.5, 31.0], "elements": "Si Si O O Si O Si O Si Si O O O O O O Si O O Si O O Si O O O O O Si O O O O Si O O Si Si O O Si O Si Si O O Si Si O O O O O O Si O O O O O O O Si O O Si O Si Si O O Si O O O Hf Hf O Hf Hf O Hf Hf O O O O O O Hf O O O O O O O O O Hf Hf O O O Hf Hf O O O Hf O O O O Hf O Hf O O Hf Hf O Hf Hf Hf Hf O O O O O Hf O Hf O O O O O Hf O O O Hf O O La Mo O Mo O O O O O O Mo Mo O O O La Mo O O O O O O O O O Mo", "tags": "10101111000111100010000110110000000110011110001110101001110001100001000111221222111212212211122122212112111212222121112212112121112222112121112211111111111111111111111111111", "positions_angstrom": [[0.209, 3.392, 12.301], [3.743, 7.962, 6.378], [9.685, 9.099, 10.747], [6.683, 7.696, 8.273], [9.764, 6.343, 12.104], [1.248, 7.806, 9.734], [5.575, 8.304, 11.349], [2.695, 5.608, 9.427], [7.82, 4.75, 7.431], [2.595, 2.684, 7.707], [5.491, 1.182, 6.544], [1.453, 2.495, 12.904], [5.85, 5.286, 12.758], [6.146, 0.91, 12.9], [6.054, 9.634, 10.504], [7.615, 5.301, 8.949], [2.109, 6.927, 8.687], [10.08, 1.79, 8.543], [6.178, 6.947, 10.632], [6.416, 6.373, 9.157], [4.412, 10.348, 8.506], [3.906, 3.559, 8.026], [4.159, 0.345, 6.97], [1.621, 0.8, 15.038], [6.355, 8.049, 12.833], [9.396, 4.462, 7.267], [4.573, 3.002, 12.844], [4.488, 1.179, 10.86], [6.806, 7.455, 6.661], [1.114, 6.364, 7.555], [6.284, 1.548, 9.041], [2.072, 2.208, 9.143], [2.573, 7.153, 5.526], [4.028, 4.717, 9.147], [5.128, 5.672, 8.494], [0.135, 3.176, 10.701], [10.104, 7.895, 9.767], [6.64, 1.864, 7.475], [7.368, 5.939, 6.405], [3.229, 5.313, 12.674], [1.822, 0.987, 13.406], [0.14, 4.989, 12.466], [10.246, 10.311, 11.608], [9.496, 8.738, 6.733], [3.752, 9.564, 6.078], [1.523, 3.654, 7.034], [4.642, 1.449, 12.442], [0.61, 1.983, 9.734], [4.569, 4.247, 10.595], [0.493, 5.216, 5.338], [8.329, 6.243, 12.882], [6.892, 3.44, 7.198], [9.448, 2.747, 13.085], [9.544, 8.254, 8.294], [1.056, 6.641, 5.963], [9.54, 6.54, 10.48], [7.513, 1.385, 16.303], [7.378, 2.846, 11.308], [3.296, 7.754, 7.942], [2.926, 1.389, 6.817], [8.011, 1.134, 7.078], [3.38, 0.685, 13.141], [4.505, 4.505, 12.21], [10.473, 7.84, 5.78], [5.292, 7.533, 6.045], [9.605, 1.288, 7.049], [10.063, 10.273, 6.668], [5.337, 0.393, 9.729], [0.107, 3.94, 6.33], [7.954, 8.522, 6.191], [10.096, 2.412, 5.941], [6.778, 6.496, 13.251], [5.894, 2.517, 22.01], [7.54, 9.589, 18.058], [1.768, 4.112, 23.845], [8.488, 0.611, 25.227], [10.362, 0.707, 21.039], [4.486, 7.617, 23.652], [3.241, 0.614, 25.237], [5.902, 2.363, 24.126], [8.183, 7.92, 20.492], [10.011, 7.586, 21.48], [4.662, 4.16, 21.553], [9.738, 4.116, 23.641], [3.16, 2.842, 21.392], [9.737, 0.614, 23.645], [4.537, 2.367, 25.603], [3.019, 9.917, 17.527], [4.487, 0.617, 23.649], [0.654, 5.864, 24.127], [0.506, 5.89, 22.015], [9.316, 10.179, 14.947], [8.372, 6.181, 18.591], [9.736, 7.615, 23.642], [1.767, 7.615, 23.847], [5.862, 4.231, 19.969], [9.785, 2.366, 25.601], [7.345, 9.364, 25.651], [7.344, 5.859, 25.656], [9.247, 8.218, 18.557], [5.902, 9.364, 24.129], [0.501, 2.466, 22.013], [8.278, 4.582, 20.579], [2.094, 2.364, 25.662], [9.565, 4.41, 19.022], [3.414, 0.534, 21.408], [4.86, 0.259, 20.132], [2.095, 9.364, 25.661], [1.706, 0.662, 20.474], [3.239, 7.614, 25.239], [7.016, 0.613, 23.835], [4.487, 4.121, 23.651], [1.767, 0.614, 23.849], [3.102, 9.084, 21.64], [0.654, 2.363, 24.13], [8.868, 7.588, 16.414], [6.819, 6.068, 19.941], [5.84, 5.952, 21.95], [9.786, 9.36, 25.601], [8.49, 7.61, 25.228], [1.532, 4.15, 21.444], [7.343, 2.361, 25.65], [6.465, 9.64, 20.332], [4.273, 7.536, 21.586], [0.653, 9.363, 24.13], [8.45, 1.024, 18.391], [7.017, 4.114, 23.836], [4.013, 8.274, 11.591], [7.838, 0.584, 20.778], [10.138, 1.248, 17.04], [7.013, 7.611, 23.843], [3.239, 4.113, 25.238], [9.786, 5.861, 25.598], [8.49, 4.111, 25.226], [5.006, 10.455, 15.539], [0.183, 9.372, 21.959], [4.536, 5.864, 25.613], [9.747, 10.133, 19.293], [2.094, 5.864, 25.658], [7.285, 2.686, 20.57], [5.501, 7.713, 19.94], [0.17, 7.464, 19.632], [4.538, 9.366, 25.607], [5.9, 5.861, 24.134], [5.172, 8.003, 16.536], [6.118, 4.113, 16.267], [7.115, 9.362, 15.664], [7.786, 1.932, 12.628], [0.883, 4.261, 19.658], [3.833, 9.292, 16.184], [3.231, 5.641, 21.38], [9.342, 2.336, 19.759], [0.162, 7.555, 12.588], [0.079, 5.38, 17.352], [0.56, 6.388, 14.908], [3.833, 5.71, 15.969], [9.772, 6.043, 15.959], [0.206, 0.004, 15.964], [5.68, 5.946, 18.078], [6.794, 1.981, 18.842], [0.665, 0.643, 10.59], [2.364, 7.356, 12.932], [5.426, 6.04, 16.367], [8.648, 3.361, 17.471], [6.619, 6.577, 14.911], [5.812, 9.105, 22.071], [0.82, 10.287, 12.863], [8.76, 4.666, 15.316], [8.827, 0.482, 12.083], [7.256, 2.876, 14.183], [2.703, 8.668, 14.991], [0.338, 9.108, 16.984], [7.578, 3.176, 15.983]]}, "structure_after_r2SCAN": {"cell_angstrom": [10.5, 10.5, 31.0], "elements": "Si Si O O Si O Si O Si Si O O O O O O Si O O Si O O Si O O O O O Si O O O O Si O O Si Si O O Si O Si Si O O Si Si O O O O O O Si O O O O O O O Si O O Si O Si Si O O Si O O O Hf Hf O Hf Hf O Hf Hf O O O O O O Hf O O O O O O O O O Hf Hf O O O Hf Hf O O O Hf O O O O Hf O Hf O O Hf Hf O Hf Hf Hf Hf O O O O O Hf O Hf O O O O O Hf O O O Hf O O La Mo O Mo O O O O O O Mo Mo O O O La Mo O O O O O O O O O Mo", "tags": "10101111000111100010000110110000000110011110001110101001110001100001000111221222111212212211122122212112111212222121112212112121112222112121112211111111111111111111111111111", "positions_angstrom": [[0.201, 3.49, 12.269], [3.743, 7.962, 6.378], [9.722, 9.2, 10.713], [6.683, 7.696, 8.273], [9.713, 6.425, 12.141], [1.242, 7.803, 9.734], [5.535, 8.304, 11.348], [2.691, 5.602, 9.412], [7.82, 4.75, 7.431], [2.595, 2.684, 7.707], [5.491, 1.182, 6.544], [1.393, 2.572, 12.939], [5.813, 5.328, 12.787], [6.104, 0.986, 12.967], [6.027, 9.643, 10.518], [7.615, 5.301, 8.949], [2.109, 6.927, 8.687], [10.08, 1.79, 8.543], [6.151, 6.956, 10.622], [6.416, 6.373, 9.157], [4.412, 10.348, 8.506], [3.906, 3.559, 8.026], [4.159, 0.345, 6.97], [1.574, 0.913, 15.105], [6.302, 8.07, 12.827], [9.396, 4.462, 7.267], [4.545, 3.054, 12.851], [4.487, 1.197, 10.879], [6.806, 7.455, 6.661], [1.114, 6.364, 7.555], [6.284, 1.548, 9.041], [2.072, 2.208, 9.143], [2.573, 7.153, 5.526], [4.028, 4.717, 9.147], [5.128, 5.672, 8.494], [0.19, 3.327, 10.652], [10.103, 7.947, 9.781], [6.64, 1.864, 7.475], [7.368, 5.939, 6.405], [3.185, 5.351, 12.647], [1.766, 1.069, 13.476], [0.118, 5.084, 12.486], [10.209, 10.37, 11.678], [9.496, 8.738, 6.733], [3.752, 9.564, 6.078], [1.523, 3.654, 7.034], [4.602, 1.5, 12.463], [0.597, 2.061, 9.741], [4.565, 4.265, 10.6], [0.493, 5.216, 5.338], [8.281, 6.286, 12.909], [6.892, 3.44, 7.198], [9.392, 2.843, 12.97], [9.544, 8.254, 8.294], [1.056, 6.641, 5.963], [9.494, 6.626, 10.516], [7.54, 1.51, 16.43], [7.3, 2.803, 11.308], [3.296, 7.754, 7.942], [2.926, 1.389, 6.817], [8.011, 1.134, 7.078], [3.322, 0.766, 13.158], [4.478, 4.552, 12.213], [10.473, 7.84, 5.78], [5.292, 7.533, 6.045], [9.605, 1.288, 7.049], [10.063, 10.273, 6.668], [5.325, 0.403, 9.74], [0.107, 3.94, 6.33], [7.954, 8.522, 6.191], [10.096, 2.412, 5.941], [6.732, 6.545, 13.29], [5.731, 2.759, 22.157], [7.484, 9.76, 18.129], [1.581, 4.373, 24.028], [8.301, 0.872, 25.41], [10.298, 0.952, 21.189], [4.299, 7.878, 23.835], [3.054, 0.874, 25.42], [5.715, 2.624, 24.309], [8.036, 8.158, 20.646], [9.834, 7.845, 21.683], [4.5, 4.406, 21.738], [9.552, 4.376, 23.824], [2.994, 3.103, 21.588], [9.55, 0.875, 23.828], [4.35, 2.627, 25.786], [2.898, 10.064, 17.431], [4.3, 0.878, 23.832], [0.468, 6.124, 24.31], [0.322, 6.148, 22.203], [9.365, 10.316, 15.146], [8.263, 6.392, 18.773], [9.549, 7.875, 23.825], [1.58, 7.876, 24.03], [5.666, 4.478, 20.118], [9.598, 2.627, 25.784], [7.158, 9.625, 25.834], [7.157, 6.12, 25.839], [9.186, 8.412, 18.725], [5.715, 9.624, 24.312], [0.334, 2.723, 22.174], [8.097, 4.762, 20.715], [1.907, 2.624, 25.845], [9.432, 4.614, 19.179], [3.344, 0.793, 21.608], [4.736, 0.509, 20.273], [1.908, 9.625, 25.844], [1.627, 0.914, 20.664], [3.052, 7.874, 25.422], [6.83, 0.874, 24.018], [4.3, 4.382, 23.834], [1.58, 0.874, 24.032], [2.985, 9.352, 21.825], [0.467, 2.624, 24.313], [8.787, 7.697, 16.504], [6.672, 6.28, 20.105], [5.683, 6.203, 22.112], [9.599, 9.62, 25.784], [8.304, 7.871, 25.411], [1.362, 4.415, 21.657], [7.156, 2.622, 25.833], [6.288, 9.814, 20.489], [4.095, 7.765, 21.768], [0.466, 9.623, 24.313], [8.346, 1.207, 18.548], [6.83, 4.374, 24.019], [3.97, 8.271, 11.581], [7.632, 0.816, 20.765], [10.142, 1.351, 17.249], [6.826, 7.872, 24.026], [3.052, 4.374, 25.421], [9.599, 6.122, 25.781], [8.303, 4.372, 25.409], [4.989, 10.585, 15.564], [0.021, 9.632, 22.135], [4.35, 6.125, 25.796], [9.644, 10.338, 19.471], [1.907, 6.125, 25.841], [7.089, 2.903, 20.666], [5.335, 7.911, 20.086], [0.055, 7.693, 19.851], [4.352, 9.627, 25.79], [5.713, 6.122, 24.317], [5.142, 8.136, 16.567], [6.138, 4.267, 16.327], [7.135, 9.54, 15.82], [7.75, 1.962, 12.669], [0.715, 4.551, 19.858], [3.814, 9.412, 16.159], [3.067, 5.897, 21.584], [9.22, 2.557, 19.887], [0.081, 7.654, 12.641], [-0.033, 5.558, 17.462], [0.546, 6.559, 15.014], [3.823, 5.787, 16.007], [9.73, 6.191, 16.026], [0.235, 0.116, 16.187], [5.597, 6.117, 18.148], [6.723, 2.307, 18.862], [0.581, 0.802, 10.706], [2.308, 7.382, 12.941], [5.402, 6.149, 16.43], [8.672, 3.536, 17.516], [6.574, 6.643, 14.948], [5.664, 9.358, 22.235], [0.789, 10.354, 12.921], [8.756, 4.774, 15.359], [8.762, 0.457, 12.209], [7.31, 2.897, 14.278], [2.749, 8.755, 14.926], [0.272, 9.191, 17.194], [7.6, 3.297, 16.076]]}, "run_times": ["melt and quench of 2 cells with the learned potential PET-MAD, 64 runs (173 atoms): 2,351 to 5,609 s each on 4 vCPUs (AMD EPYC, Intel Xeon).", "r²SCAN relaxation, 127 runs (173 atoms): 161 to 933 s each on 16 vCPUs (AMD EPYC, Intel Xeon).", "HSE06 single point, 4 runs (173 atoms): 524 to 1,061 s each on 16 vCPUs (AMD EPYC, Intel Xeon)."]}